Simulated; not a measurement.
{"subject": "Diffusion of Sb along the coincidence interface of Ir(111) with O-terminated α-quartz SiO2(0001)", "series": ["Solutes and the host's own atoms diffusing along the coincidence interface of Ir(111) with O-terminated α-quartz SiO2(0001), in which the moving element changes", "Diffusion of Sb along interfaces of Ir (fcc), in which the liner or cap changes"], "method": "Plane-wave PAW r²SCAN, at a cutoff of 570 eV, with no spin–orbit coupling, zero-point energy, tunnelling or entropy. The periodic cell has 146 sites and one defect, 9.8 Å from its images. Its size is fixed, as are the atoms at its second interface, 12.7 Å away through the Ir and 11.2 Å on the other side. The perfect crystal's cell has 108 sites, and meshes that are about as dense. A learned potential proposed the defect's forms and the hops between them, some of several atoms at once, from 4.5 Å into the Ir, where heights are negative, to 1.0 Å beyond the interface. The guest wasn't tried on the sites of the SiO2 or inside that, where it may lie lower. An optimiser of ours then relaxed on r²SCAN's forces the forms that might be lowest, and the forms and saddles of the lowest routes, aiming at 0.03 eV/Å, on 6 k-points and with a Gaussian smearing of 0.25 eV. Those runs had no spin. It passed by those of the host's hops that the potential, corrected by the case's DFT results, put about 0.3 eV or more under their route's top. For some lesser hop it found only a path that stays under the route's top, and no saddle. Hops in which atoms pass from site to site in a ring round the cell were left out. Each relaxed hop was traced from end to end, in steps that move no atom by more than about 1 Å, so a short one may have no points but its ends and its top. No frequencies were calculated. Each energy is a single point on 31 k-points, with a search for lower electronic states, extrapolated from a smearing of 0.15 eV. There the program solves a few k-points and interpolates to the rest, and the search's trials take a coarser mesh. The other methods are such single points on r²SCAN's deciding structures, on 31 k-points, scaled to their own volume of Ir: PBEsol (510 eV, lengths × 0.9959) and RPBE (510 eV, lengths × 1.011). Lengths, charges and moments are r²SCAN's. A route is a chain of hops that carries Sb on without end, at least partly along the named direction, and its migration barrier is its highest point over that defect's lowest form. A guest and its vacancy or extra atom travel together, within about half the cell's width, so routes on which they part are left out. Each activation energy counts from the lowest state in its own cell, so where the interface binds the mover it can have a higher one than the crystal and still carry more. An activation energy adds the cost of forming that defect from the lowest state of Sb in the same cell, with the host's atoms taken from or given to the perfect crystal.", "known_errors": "In random cases without a gap, a second search, twice as hard and on another potential, changed the easiest direction's value by 0.03 eV on average (2% of the mean value), and by over 0.1 eV in 4 of 32, and the other direction's by 0.02 eV on average (1% of the mean value), and by over 0.1 eV in 3 of 32. In tests, mostly of metals' grain boundaries, a new search in a cell of about twice the area changed the easiest direction's value by 0.15 eV on average (8% of the mean value), and by over 0.1 eV in 7 of 12, and the other direction's by 0.13 eV on average (6% of the mean value), and by over 0.1 eV in 3 of 11. One ordered boundary or interface at 0 K isn't a real one, which is more disordered and has many routes.", "lab_check": "This sort missed its lab check, of activation energies along wires' interfaces. Differences between liners or caps were off by 0.39 eV, or 128% of their measured size. Real liners and caps are often amorphous, and ours are crystals.", "clean_interface": {"method": "r²SCAN", "surface_cells_of_wire_and_partner": [13, 4], "angle_between_their_shortest_lattice_vectors_deg": 13.9, "wire_strain_percent": 0, "partner_principal_strains_percent": [-0.4, -0.4], "wire_thickness_A": 12.7, "partner_thickness_A": 11.1, "wire_atoms_in_a_full_layer": 13, "wire_atoms_added_at_the_interface": 0, "wires_outer_layers": [{"atoms": 13, "spacing_from_the_partners_first_layer_A": 1.86}], "pairs_across_the_interface": {"Ir-O": {"shortest_A": 1.94, "within_2.48_A": {"pairs_per_nm2": 14.4, "mean_A": 2.1}}, "Ir-Si": {"shortest_A": 3.01, "within_3.02_A": {"pairs_per_nm2": 1.2, "mean_A": 3.01}}}, "work_of_parting_one_layer_within_the_wire_J_m2": 5.17, "partner": "Every layer of it has distorted, by 0.25 to 0.74 Å.", "found_by": "learned potentials' searches over translations and the number of the wire's atoms, with the lowest forms relaxed in r²SCAN. The orientation and termination were chosen, and the interface was kept sharp."}, "doubts": ["Some of these results are doubtful; see the notes after them."], "in_the_perfect_crystal": [{"defect": "Sb on a site", "searched": {"PET-MAD": {"starts": 5, "forms": 1}, "r²SCAN": {"forms": 1}}, "forms": [{"form": "A", "Sb": {"neighbours_A": {"Ir": [2.76, 2.76, 2.76, 2.76, 2.76, 2.76, 2.76, 2.76, 2.76, 2.76, 2.76, 2.76]}, "next_atom_beyond_those_A": 3.84, "Voronoi_volume_A3": 14.9, "from_the_nearest_Ir_site_A": 0.0, "Bader_charge_e": 1.04}, "over_the_lowest_form_eV": {"r²SCAN": 0.0}}], "lowest_form_over_the_lowest_state_of_Sb_here_eV": {"r²SCAN": 0.0, "PBEsol": 0.0, "RPBE": 0.0}}, {"defect": "Sb in place of Ir, with one Ir vacancy", "searched": {"PET-MAD": {"starts": 20, "forms": 4, "paths": 8}, "r²SCAN": {"forms": 2, "paths": 2, "further_tops_looked_at": 1}}, "forms": [{"form": "A", "Sb": {"neighbours_A": {"Ir": [2.67, 2.67, 2.67, 2.67, 2.77, 2.77, 2.85, 2.85, 2.85, 2.85, 2.93]}, "next_atom_beyond_those_A": 3.68, "Voronoi_volume_A3": 16.4, "from_the_nearest_Ir_site_A": 0.21, "Bader_charge_e": 0.98}, "emptiest_Ir_site_before_it_was_emptied": {"neighbours_A": {"Ir": [2.72, 2.72, 2.72, 2.72, 2.72, 2.72, 2.72, 2.72, 2.72, 2.72, 2.72, 2.72]}, "next_atom_beyond_those_A": 3.84, "Voronoi_volume_A3": 14.2}, "nearest_atom_to_that_site_now_A": 2.51, "Sb_to_that_A": 2.51, "over_the_lowest_form_eV": {"r²SCAN": 0.0}}, {"form": "B", "Sb": {"neighbours_A": {"Ir": [2.75, 2.75, 2.75, 2.75, 2.75, 2.76, 2.77, 2.77, 2.77, 2.77, 2.79, 2.79]}, "next_atom_beyond_those_A": 3.83, "Voronoi_volume_A3": 14.9, "from_the_nearest_Ir_site_A": 0.01, "Bader_charge_e": 1.01}, "emptiest_Ir_site_before_it_was_emptied": {"neighbours_A": {"Ir": [2.72, 2.72, 2.72, 2.72, 2.72, 2.72, 2.72, 2.72, 2.72, 2.72, 2.72, 2.72]}, "next_atom_beyond_those_A": 3.84, "Voronoi_volume_A3": 14.2}, "nearest_atom_to_that_site_now_A": 2.64, "Sb_to_that_A": 4.7, "over_the_lowest_form_eV": {"r²SCAN": 0.61}}], "lowest_form_over_the_lowest_state_of_Sb_here_eV": {"r²SCAN": 1.04, "PBEsol": 1.26, "RPBE": 0.98}, "main_hops": [{"hop": 1, "between_forms": ["A", "A"], "atoms_that_move_A": [["Sb", 2.31]], "Sb_at_the_top": {"neighbours_A": {"Ir": [2.49, 2.49, 2.49, 2.49]}, "next_atom_beyond_those_A": 3.03, "Voronoi_volume_A3": 18.3, "Bader_charge_e": 1.06}, "top_over_its_two_ends_eV": {"r²SCAN": [0.79, 0.79]}, "top_over_the_lowest_form_eV": {"r²SCAN": 0.79}}, {"hop": 2, "between_forms": ["A", "B"], "atoms_that_move_A": [["Ir", 2.61]], "Ir_at_the_top": {"neighbours_A": {"Ir": [2.48, 2.48, 2.49, 2.51, 2.85, 2.91, 2.93, 2.98]}, "next_atom_beyond_those_A": 3.43, "Voronoi_volume_A3": 17.7, "Bader_charge_e": 0.06}, "top_over_its_two_ends_eV": {"r²SCAN": [2.71, 2.1]}, "top_over_the_lowest_form_eV": {"r²SCAN": 2.71}}], "lowest_route_in_any_direction": {"hops_in_a_repeat": 7, "repeat_A": 2.72, "highest_hop": 2, "migration_barrier_eV": {"r²SCAN": 2.71, "PBEsol": 2.83, "RPBE": 2.53}}}, {"defect": "Sb as an interstitial, or on a site beside an interstitial Ir atom", "not_calculated": "The learned potential put this defect's forms, and any routes that it found, over 1 eV above another's."}], "at_the_interface": [{"defect": "Sb on a site", "searched": {"PET-MAD": {"starts": 42, "forms": 26}, "r²SCAN": {"forms": 4}}, "forms": [{"form": "A", "Sb": {"height_A": -0.1, "neighbours_A": {"O": [1.95, 2.14]}, "next_atom_beyond_those_A": 2.76, "Voronoi_volume_A3": 15.3, "from_the_nearest_Ir_site_A": 0.58, "Bader_charge_e": 1.51}, "host_atoms_well_off_their_sites": 1, "over_the_lowest_form_eV": {"r²SCAN": 0.0}}]}, {"defect": "Sb in place of Ir, with one Ir vacancy", "searched": {"PET-MAD": {"starts": 292, "forms": 281, "paths": 456}, "r²SCAN": {"forms": 45, "paths": 17, "further_tops_looked_at": 26}}, "forms": [{"form": "A", "Sb": {"height_A": -0.83, "neighbours_A": {"Ir": [2.7, 2.72, 2.73, 2.77, 2.84, 2.86, 2.88, 2.9], "O": [2.97, 3.26, 3.36, 3.37]}, "next_atom_beyond_those_A": 3.41, "Voronoi_volume_A3": 18.8, "from_the_nearest_Ir_site_A": 0.18, "Bader_charge_e": 0.8}, "emptiest_Ir_site_before_it_was_emptied": {"height_A": -1.0, "neighbours_A": {"O": [2.06]}, "next_atom_beyond_those_A": 2.62, "Voronoi_volume_A3": 13.9}, "nearest_atom_to_that_site_now_A": 2.03, "Sb_to_that_A": 2.6, "over_the_lowest_form_eV": {"r²SCAN": 0.0}}, {"form": "B", "Sb": {"height_A": -0.16, "neighbours_A": {"O": [1.95, 2.08]}, "next_atom_beyond_those_A": 2.66, "Voronoi_volume_A3": 15.2, "from_the_nearest_Ir_site_A": 0.55, "Bader_charge_e": 1.56}, "emptiest_Ir_site_before_it_was_emptied": {"height_A": -1.0, "neighbours_A": {"O": [2.06]}, "next_atom_beyond_those_A": 2.62, "Voronoi_volume_A3": 13.9}, "nearest_atom_to_that_site_now_A": 2.17, "Sb_to_that_A": 2.96, "host_atoms_well_off_their_sites": 1, "over_the_lowest_form_eV": {"r²SCAN": 0.14}}, {"form": "C", "Sb": {"height_A": -0.8, "neighbours_A": {"O": [2.0]}, "next_atom_beyond_those_A": 2.69, "Voronoi_volume_A3": 15.7, "from_the_nearest_Ir_site_A": 0.18, "Bader_charge_e": 1.22}, "emptiest_Ir_site_before_it_was_emptied": {"height_A": -0.96, "neighbours_A": {"O": [2.18]}, "next_atom_beyond_those_A": 2.65, "Voronoi_volume_A3": 14.3}, "nearest_atom_to_that_site_now_A": 2.46, "Sb_to_that_A": 2.73, "over_the_lowest_form_eV": {"r²SCAN": 1.22}}, {"form": "D", "Sb": {"height_A": -0.16, "neighbours_A": {"O": [1.98, 2.07]}, "next_atom_beyond_those_A": 2.55, "Voronoi_volume_A3": 16.7, "from_the_nearest_Ir_site_A": 1.36, "Bader_charge_e": 1.61}, "emptiest_Ir_site_before_it_was_emptied": {"height_A": -0.97, "neighbours_A": {"O": [2.09]}, "next_atom_beyond_those_A": 2.63, "Voronoi_volume_A3": 14.1}, "nearest_atom_to_that_site_now_A": 1.71, "Sb_to_that_A": 1.71, "host_atoms_well_off_their_sites": 1, "over_the_lowest_form_eV": {"r²SCAN": 1.52}}, {"form": "E", "Sb": {"height_A": -0.65, "neighbours_A": {"O": [2.04]}, "next_atom_beyond_those_A": 2.71, "Voronoi_volume_A3": 16.2, "from_the_nearest_Ir_site_A": 0.33, "Bader_charge_e": 1.21}, "emptiest_Ir_site_before_it_was_emptied": {"height_A": -0.67, "neighbours_A": {"O": [2.12, 2.17]}, "next_atom_beyond_those_A": 2.66, "Voronoi_volume_A3": 13.6}, "nearest_atom_to_that_site_now_A": 2.23, "Sb_to_that_A": 2.76, "over_the_lowest_form_eV": {"r²SCAN": 1.55}}], "lowest_form_over_the_lowest_state_of_Sb_here_eV": {"r²SCAN": 0.0, "PBEsol": 0.0, "RPBE": 0.0}, "main_hops": [{"hop": 1, "between_forms": ["D", "E"], "atoms_that_move_A": [["Sb", 1.58], ["O", 1.21], ["O", 0.85]], "Sb_at_the_top": {"height_A": -0.46, "neighbours_A": {"O": [2.05, 2.1]}, "next_atom_beyond_those_A": 2.56, "Voronoi_volume_A3": 16.4, "Bader_charge_e": 1.49}, "top_over_its_two_ends_eV": {"r²SCAN": [0.32, 0.29]}, "top_over_the_lowest_form_eV": {"r²SCAN": 1.83}}, {"hop": 2, "between_forms": ["one that isn't listed", "C"], "atoms_that_move_A": [["Ir", 2.84]], "Ir_at_the_top": {"height_A": -1.05, "neighbours_A": {"O": [2.32], "Ir": [2.44, 2.61, 2.72, 2.78], "Sb": [2.48]}, "next_atom_beyond_those_A": 3.19, "Voronoi_volume_A3": 18.4, "Bader_charge_e": 0.05}, "top_over_the_lowest_form_eV": {"r²SCAN": 2.81}}, {"hop": 3, "between_forms": ["E", "C"], "atoms_that_move_A": [["Ir", 2.39], ["O", 0.8]], "Ir_at_the_top": {"height_A": -0.89, "neighbours_A": {"O": [1.96]}, "next_atom_beyond_those_A": 2.44, "Voronoi_volume_A3": 17.7, "Bader_charge_e": 0.29, "moment_muB": 0.35}, "top_over_its_two_ends_eV": {"r²SCAN": [1.34, 1.66]}, "top_over_the_lowest_form_eV": {"r²SCAN": 2.89}}], "lowest_route_along_[-101]": {"hops_in_a_repeat": 19, "repeat_A": {"[-101]": 6.8, "[1-21]": 7.06}, "highest_hop": 3, "migration_barrier_eV": {"r²SCAN": 2.89, "PBEsol": 3.1, "RPBE": 2.5}}, "lowest_route_along_[1-21]": {"hops_in_a_repeat": 19, "repeat_A": {"[-101]": 6.8, "[1-21]": 7.06}, "highest_hop": 3, "migration_barrier_eV": {"r²SCAN": 2.89, "PBEsol": 3.1, "RPBE": 2.5}}}, {"defect": "Sb as an interstitial, or on a site beside an interstitial Ir atom", "searched": {"PET-MAD": {"starts": 309, "forms": 131, "paths": 318}, "r²SCAN": {"forms": 13, "paths": 9, "further_tops_looked_at": 15}}, "forms": [{"form": "A", "Sb": {"height_A": 1.22, "neighbours_A": {"O": [2.16, 2.24]}, "next_atom_beyond_those_A": 2.57, "Voronoi_volume_A3": 17.1, "from_the_nearest_Ir_site_A": 2.47, "Bader_charge_e": 1.33}, "host_atoms_well_off_their_sites": 3, "over_the_lowest_form_eV": {"r²SCAN": 0.0}}, {"form": "B", "Sb": {"height_A": 1.09, "neighbours_A": {"O": [2.06, 2.28]}, "next_atom_beyond_those_A": 2.54, "Voronoi_volume_A3": 15.4, "from_the_nearest_Ir_site_A": 2.14, "Bader_charge_e": 1.4}, "host_atoms_well_off_their_sites": 5, "over_the_lowest_form_eV": {"r²SCAN": 0.96}}, {"form": "C", "Sb": {"height_A": 1.27, "neighbours_A": {"O": [1.97, 2.18, 2.2]}, "next_atom_beyond_those_A": 2.55, "Voronoi_volume_A3": 13.6, "from_the_nearest_Ir_site_A": 2.56, "Bader_charge_e": 1.68}, "host_atoms_well_off_their_sites": 1, "over_the_lowest_form_eV": {"r²SCAN": 1.15}}], "main_hops": [{"hop": 1, "between_forms": ["C", "B"], "atoms_that_move_A": [["Sb", 2.32], ["O", 1.21], ["O", 1.06], ["O", 0.9], ["O", 0.9], ["O", 0.86]], "Sb_at_the_top": {"height_A": 0.99, "neighbours_A": {"O": [2.12, 2.15]}, "next_atom_beyond_those_A": 2.37, "Voronoi_volume_A3": 13.1, "Bader_charge_e": 1.68}, "top_over_its_two_ends_eV": {"r²SCAN": [1.38, 1.57]}, "top_over_the_lowest_form_eV": {"r²SCAN": 2.53}}], "lowest_route_along_[-101]": {"hops_in_a_repeat": 7, "repeat_A": {"[-101]": 6.8, "[1-21]": 7.06}, "highest_hop": 1, "migration_barrier_eV": {"r²SCAN": 2.53, "PBEsol": 2.38, "RPBE": 2.35}}, "lowest_route_along_[1-21]": {"hops_in_a_repeat": 7, "repeat_A": {"[-101]": 6.8, "[1-21]": 7.06}, "highest_hop": 1, "migration_barrier_eV": {"r²SCAN": 2.53, "PBEsol": 2.38, "RPBE": 2.35}}}], "result": {"in the perfect crystal": {"carried_in_r²SCAN_by": "Sb in place of Ir, with one Ir vacancy", "activation_energy_eV": {"r²SCAN": 3.76, "PBEsol": 4.09, "RPBE": 3.51}}, "along [-101]": {"carried_in_r²SCAN_by": "Sb in place of Ir, with one Ir vacancy", "activation_energy_eV": {"r²SCAN": 2.89, "PBEsol": 2.84, "RPBE": 2.5}}, "along [1-21]": {"carried_in_r²SCAN_by": "Sb in place of Ir, with one Ir vacancy", "activation_energy_eV": {"r²SCAN": 2.89, "PBEsol": 2.84, "RPBE": 2.5}}, "segregation_energy_eV_negative_if_bound": {"r²SCAN": -2.4, "PBEsol": -2.42, "RPBE": -2.4}, "easiest_top_over_the_lowest_state_in_the_perfect_crystal_eV": {"r²SCAN": 0.49, "PBEsol": 0.42, "RPBE": 0.1}, "easiest_direction_less_the_perfect_crystal_eV": {"r²SCAN": -0.87, "PBEsol": -1.25, "RPBE": -1.01}, "agreement": "The methods agree on the sign. In r²SCAN, PBEsol and RPBE the activation energy is lower along the interface. They span 0.38 eV, or 30% of the largest.", "with_the_segregation_energy_counted": {"about": "That difference plus the segregation energy is the change in the activation energy of the flux of Sb, while it's dilute and in equilibrium with the perfect crystal. A strongly bound one soon fills its sites, and then gains less.", "easiest_direction_less_the_perfect_crystal_eV": {"r²SCAN": -3.26, "PBEsol": -3.68, "RPBE": -3.4}, "agreement": "The methods agree on the sign. In r²SCAN, PBEsol and RPBE that flux has a lower activation energy along the interface. They span 0.42 eV, or 11% of the largest."}, "log10_rates": {"about": "The common logarithm of (kT/h) exp(−E/kT), per second, with that activation energy as E. The prefactor is assumed, and entropies and correlation are left out, so it may be off by a few powers of ten.", "at_100_C": {"easiest direction": {"r²SCAN": -26.1, "PBEsol": -25.5, "RPBE": -20.9, "spread": 5.2}, "perfect crystal": {"r²SCAN": -37.9, "PBEsol": -42.3, "RPBE": -34.5, "spread": 7.8}}, "at_400_C": {"easiest direction": {"r²SCAN": -8.5, "PBEsol": -8.1, "RPBE": -5.6, "spread": 2.9}, "perfect crystal": {"r²SCAN": -15.0, "PBEsol": -17.5, "RPBE": -13.1, "spread": 4.4}}}}, "structures": {"of": "Sb in place of Ir, with one Ir vacancy, at the interface, relaxed in r²SCAN", "cell_A": [[9.5154, 2.3545, 0.0], [-6.7967, 7.0634, 0.0], [0.8996, 0.0481, 23.8872]], "interface_at_z_A": 11.94, "symbols": "Si Si Si Si O O O O O O O O Ir Ir Ir Ir Ir Ir Ir Ir Ir Ir Ir Ir Ir O O O O O O O O Si Si Si Si O O O O O O O O Si Si Si Si O O O O O O O O Si Si Si Si O O O O O O O O Si Si Si Si O O O O O O O O Ir Ir Ir Ir Ir Ir Ir Ir Ir Ir Ir Ir Ir Ir Ir Ir Ir Ir Ir Ir Ir Ir Ir Ir Ir Ir Ir Ir Ir Ir Ir Ir Ir Ir Ir Ir Ir Ir Ir Ir Ir Ir Ir Ir Ir Ir Ir Ir Ir Ir Ir Ir Ir Ir Ir Ir Ir Ir Ir Ir Ir Ir Ir Sb", "lowest_form_A": [[6.92, 3.02, 21.11], [3.66, 5.94, 20.97], [1.98, 1.24, 21.06], [-1.11, 5.53, 21.12], [6.95, 1.86, 22.28], [3.87, 4.54, 21.79], [-5.1, 6.9, 21.82], [-1.07, 4.18, 21.99], [-1.36, 6.79, 22.16], [1.69, 2.42, 22.22], [2.85, 6.95, 21.95], [6.92, 4.42, 21.89], [-5.23, 6.78, 23.82], [-0.68, 2.0, 0.01], [-2.09, 4.31, 0.05], [-2.53, 6.75, 23.87], [1.99, 2.03, 0.01], [0.62, 4.4, 0.06], [-0.79, 6.67, 0.04], [4.71, 2.02, 0.02], [4.2, 4.46, 23.78], [2.86, 6.81, 23.87], [7.37, 2.01, 0.01], [6.94, 4.45, 23.86], [4.71, 6.74, 0.04], [-2.16, 7.6, 13.01], [1.91, 5.1, 12.95], [0.5, -0.17, 12.44], [6.04, 5.26, 12.84], [0.64, 7.43, 13.01], [3.33, 2.83, 12.99], [5.47, 7.8, 12.9], [-0.6, 2.26, 12.54], [0.97, 6.08, 13.84], [4.28, 1.86, 13.88], [5.64, 6.51, 13.86], [-0.14, 0.96, 13.47], [5.6, 2.7, 14.32], [1.8, 6.45, 15.18], [1.04, 1.52, 14.41], [-2.81, 4.62, 14.97], [-0.36, 5.25, 14.27], [3.54, 1.4, 15.23], [4.32, 5.99, 14.61], [8.18, 2.8, 14.4], [6.85, 2.81, 15.34], [3.2, 5.89, 15.76], [2.0, 1.19, 15.66], [-1.36, 5.05, 15.52], [6.81, 1.59, 16.38], [3.02, 4.38, 16.29], [-5.04, 6.74, 16.12], [-0.97, 3.8, 16.47], [-1.36, 6.39, 16.43], [1.71, 2.18, 16.91], [3.62, 6.81, 17.02], [6.79, 4.19, 16.2], [-0.58, 7.49, 17.33], [2.41, 3.5, 17.52], [4.03, 8.29, 17.45], [7.54, 5.16, 17.27], [-1.65, 8.05, 18.41], [1.26, 4.3, 18.33], [2.79, 9.04, 18.15], [6.47, 5.95, 18.18], [0.68, 6.84, 18.11], [3.62, 3.12, 18.5], [-4.28, 5.88, 18.51], [-1.06, 1.96, 18.26], [1.25, 5.72, 19.12], [4.46, 2.07, 19.39], [-3.49, 4.7, 19.29], [9.22, 3.21, 19.11], [5.64, 2.86, 20.17], [2.77, 5.92, 19.62], [1.0, 1.5, 19.81], [-2.21, 5.42, 19.95], [0.33, 5.72, 20.44], [3.49, 1.37, 20.49], [5.13, 6.44, 20.48], [8.24, 2.68, 20.27], [-4.82, 5.98, 2.14], [0.62, 1.25, 2.19], [-0.74, 3.6, 2.21], [-2.12, 5.94, 2.21], [3.33, 1.27, 2.15], [1.99, 3.62, 2.19], [0.62, 5.97, 2.13], [-0.74, 8.32, 2.24], [4.68, 3.61, 2.12], [3.32, 5.96, 2.16], [1.99, 8.33, 2.12], [7.42, 3.62, 2.12], [6.03, 5.95, 2.18], [-3.47, 5.19, 4.4], [-4.84, 7.52, 4.38], [0.61, 2.82, 4.4], [-0.76, 5.18, 4.39], [-2.11, 7.54, 4.42], [3.32, 2.82, 4.39], [1.98, 5.19, 4.41], [0.61, 7.53, 4.38], [6.04, 2.82, 4.4], [4.69, 5.17, 4.4], [3.33, 7.52, 4.4], [8.76, 2.82, 4.37], [-2.12, 2.82, 4.36], [-2.12, 4.38, 6.64], [-3.48, 6.75, 6.64], [1.97, 2.05, 6.62], [0.6, 4.4, 6.61], [-0.75, 6.74, 6.6], [4.68, 2.06, 6.63], [3.32, 4.4, 6.6], [1.95, 6.75, 6.62], [7.39, 2.06, 6.65], [6.03, 4.4, 6.62], [4.67, 6.76, 6.63], [-6.21, 6.76, 6.61], [-0.74, 2.05, 6.61], [-0.79, 3.6, 8.84], [-2.14, 5.99, 8.85], [3.3, 1.27, 8.9], [1.95, 3.63, 8.87], [0.6, 5.98, 8.84], [-0.77, 8.31, 8.85], [4.64, 3.62, 8.83], [3.31, 5.98, 8.91], [1.92, 8.35, 8.86], [7.41, 3.64, 8.82], [6.05, 5.98, 8.86], [-4.88, 5.99, 8.8], [0.57, 1.26, 8.81], [0.58, 2.84, 10.96], [-0.8, 5.2, 10.96], [-2.18, 7.53, 11.05], [3.28, 2.84, 11.04], [1.96, 5.18, 11.01], [0.56, 7.47, 11.04], [4.69, 5.3, 11.03], [3.24, 7.6, 10.99], [-2.13, 2.93, 11.18], [-3.54, 5.27, 10.99], [1.84, 0.51, 10.96], [6.18, 2.84, 11.11]], "top_of_the_easiest_route_A": [[6.92, 3.02, 21.11], [3.66, 5.94, 20.97], [1.98, 1.24, 21.06], [-1.11, 5.53, 21.12], [6.95, 1.86, 22.28], [3.87, 4.54, 21.79], [-5.1, 6.9, 21.82], [-1.07, 4.18, 21.99], [-1.36, 6.79, 22.16], [1.69, 2.42, 22.22], [2.85, 6.95, 21.95], [6.92, 4.42, 21.89], [-5.23, 6.78, 23.82], [-0.68, 2.0, 0.01], [-2.09, 4.31, 0.05], [-2.53, 6.75, 23.87], [1.99, 2.03, 0.01], [0.62, 4.4, 0.06], [-0.79, 6.67, 0.04], [4.71, 2.02, 0.02], [4.2, 4.46, 23.78], [2.86, 6.81, 23.87], [7.37, 2.01, 0.01], [6.94, 4.45, 23.86], [4.71, 6.74, 0.04], [-2.14, 7.62, 13.06], [2.02, 5.18, 12.9], [0.38, 0.21, 12.62], [6.21, 5.31, 12.99], [0.7, 7.47, 13.02], [3.41, 2.88, 12.98], [5.0, 7.64, 13.12], [-0.3, 2.72, 12.82], [1.08, 6.12, 13.84], [4.38, 1.93, 13.9], [5.62, 6.43, 14.02], [-0.05, 1.39, 13.7], [5.72, 2.76, 14.28], [1.95, 6.52, 15.14], [1.2, 1.68, 14.64], [-2.75, 4.79, 14.9], [-0.23, 5.29, 14.33], [3.69, 1.52, 15.31], [4.49, 5.76, 14.92], [8.26, 3.16, 14.59], [6.87, 2.93, 15.4], [3.23, 5.91, 15.89], [2.19, 1.24, 15.82], [-1.3, 5.11, 15.52], [6.86, 1.64, 16.36], [2.9, 4.44, 16.44], [-4.85, 6.76, 16.2], [-1.0, 3.81, 16.45], [-1.3, 6.42, 16.45], [1.85, 2.13, 17.12], [3.59, 6.91, 17.1], [6.67, 4.24, 16.34], [-0.56, 7.56, 17.33], [2.38, 3.55, 17.68], [4.03, 8.39, 17.5], [7.49, 5.25, 17.32], [-1.68, 8.15, 18.34], [1.18, 4.33, 18.43], [2.76, 9.22, 18.04], [6.41, 6.12, 18.15], [0.68, 6.91, 18.15], [3.62, 3.26, 18.67], [-4.39, 5.98, 18.68], [-1.13, 2.12, 18.38], [1.23, 5.77, 19.16], [4.45, 2.1, 19.41], [-3.53, 4.78, 19.34], [9.18, 3.3, 19.11], [5.63, 2.84, 20.2], [2.76, 5.95, 19.62], [0.98, 1.54, 19.84], [-2.21, 5.46, 19.96], [0.33, 5.79, 20.48], [3.48, 1.35, 20.48], [5.14, 6.43, 20.51], [8.23, 2.68, 20.25], [-4.82, 5.97, 2.14], [0.62, 1.24, 2.19], [-0.74, 3.59, 2.2], [-2.11, 5.94, 2.21], [3.33, 1.26, 2.14], [2.0, 3.61, 2.18], [0.62, 5.98, 2.13], [-0.74, 8.31, 2.23], [4.68, 3.61, 2.12], [3.32, 5.96, 2.15], [1.98, 8.32, 2.11], [7.42, 3.6, 2.12], [6.03, 5.94, 2.17], [-3.48, 5.18, 4.37], [-4.84, 7.52, 4.37], [0.61, 2.81, 4.4], [-0.76, 5.16, 4.37], [-2.12, 7.54, 4.41], [3.32, 2.81, 4.37], [1.97, 5.16, 4.39], [0.6, 7.52, 4.41], [6.04, 2.82, 4.39], [4.67, 5.16, 4.38], [3.32, 7.51, 4.38], [8.76, 2.81, 4.37], [-2.12, 2.81, 4.36], [-2.12, 4.38, 6.58], [-3.49, 6.75, 6.62], [1.96, 2.03, 6.62], [0.6, 4.39, 6.6], [-0.76, 6.75, 6.59], [4.67, 2.04, 6.62], [3.33, 4.38, 6.62], [1.95, 6.73, 6.61], [7.38, 2.05, 6.62], [6.02, 4.38, 6.58], [4.67, 6.74, 6.59], [-6.22, 6.75, 6.58], [-0.78, 2.03, 6.62], [-0.78, 3.61, 8.79], [-2.13, 5.94, 8.78], [3.3, 1.25, 8.9], [1.95, 3.6, 8.89], [0.59, 5.94, 8.82], [-0.79, 8.26, 8.83], [4.67, 3.65, 8.92], [3.3, 5.94, 8.85], [1.92, 8.3, 8.79], [7.35, 3.64, 8.88], [6.03, 5.99, 8.73], [-4.85, 5.95, 8.76], [0.56, 1.28, 8.79], [0.4, 2.84, 10.97], [-0.8, 5.14, 10.93], [-2.12, 7.56, 11.08], [3.31, 2.84, 11.05], [1.97, 5.16, 10.98], [0.56, 7.49, 11.04], [6.06, 2.66, 10.96], [6.01, 5.11, 11.05], [3.27, 7.5, 10.91], [8.73, 2.74, 10.92], [1.84, 0.56, 10.99], [-3.57, 5.36, 11.34]]}, "notes_on_the_results": {"doubts": ["For Sb in place of Ir, with one Ir vacancy, at the interface: in this narrow cell it can travel through its periodic image, by a closed row of displaced atoms or by leaving a part of itself behind, which is no lone defect's route. Such forms, and the hops whose proposed paths do so, were set aside. ", "For Sb as an interstitial, or on a site beside an interstitial Ir atom, at the interface: in this narrow cell it can travel through its periodic image, by a closed row of displaced atoms or by leaving a part of itself behind, which is no lone defect's route. Such forms, and the hops whose proposed paths do so, were set aside. ", "For Sb as an interstitial, or on a site beside an interstitial Ir atom, at the interface: the host can rebuild around it into a structure that is 0.24 eV lower in r²SCAN, at the relaxations' settings. That was set aside, so its forms here are only metastable, and a route through rebuilt ones might have a lower top."]}, "run_times": ["search for forms and paths on the learned potential PET-MAD, 46 runs (107 to 147 atoms): 2 to 4,618 s each on 8 vCPUs (AMD EPYC, AMD EPYC 9755, Intel Xeon).", "search for forms and paths on the learned potential PET-MAD, 5 runs (145 to 147 atoms): 69 to 8,896 s each on 16 vCPUs (AMD EPYC, AMD EPYC 9755, Intel Xeon).", "force constants on the learned potential PET-MAD, from which DFT's optimiser starts, 30 runs (145 to 147 atoms): 49 to 433 s each on 8 vCPUs (AMD EPYC, AMD EPYC 9755, Intel Xeon).", "r²SCAN relaxations of forms, paths and saddles in the DFT code, 46 runs (145 to 147 atoms): 13 to 461 s each on one H100.", "r²SCAN single point, with a search for lower electronic states, in the DFT code, 18 runs (107 to 147 atoms): 41 to 109 s each on one H100.", "PBEsol stresses of the perfect crystal, for its lattice, in the DFT code (1 atoms): 5 s on 16 vCPUs (AMD EPYC).", "PBEsol single point, with a search for lower electronic states, in the DFT code, 8 runs (107 to 147 atoms): 24 to 29 s each on one H100.", "RPBE stresses of the perfect crystal, for its lattice, in the DFT code (1 atoms): 5 s on 16 vCPUs (AMD EPYC).", "RPBE single point, with a search for lower electronic states, in the DFT code, 8 runs (107 to 147 atoms): 25 to 36 s each on one H100.", "r²SCAN single point, with a search for lower electronic states, in the DFT code, 2 runs (108 to 146 atoms): 48 to 49 s each on one H200.", "PBEsol single point, with a search for lower electronic states, in the DFT code, 2 runs (108 to 146 atoms): 22 s each on one H200.", "RPBE single point, with a search for lower electronic states, in the DFT code, 2 runs (108 to 146 atoms): 22 to 29 s each on one H200.", "r²SCAN relaxations of forms, paths and saddles in the DFT code, 5 runs (107 to 108 atoms): 349 to 847 s each on 8 vCPUs (AMD EPYC 9755)."]}